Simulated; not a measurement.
{"formula": "Li2PdGa", "space_group": "F-43m", "property": "plasma frequency and Fermi velocity", "method": {"name": "r²SCAN", "program": "The DFT code and BoltzTraP2 26.3.1", "known_error": "In our tests on 28 metals, its plasma frequencies missed the measured ones by 13% in the median and were mostly too high, most of all in the magnets Fe and FeSn, at 1.7 and 2.6 times the measured."}, "notes": ["BoltzTraP2 interpolated the bands from 120 irreducible k-points. The sums over the Fermi surface are at 300 K, without spin–orbit coupling. The plasma frequency is Drude's, unscreened. All electrons are taken to have one mean free path λ, which isn't calculated. Correlations that make electrons heavier are left out."], "structure": {"cell": {"a": 6.045}, "sites": [["Li", "4a", 0, 0, 0], ["Li", "4c", 0.25, 0.25, 0.25], ["Pd", "4b", 0.5, 0.5, 0.5], ["Ga", "4d", 0.75, 0.75, 0.75]], "relaxed_in": "r²SCAN", "starting_structure": "a calculated one from the Materials Project"}, "values": {"plasma_frequency_eV": 7.6, "rms_fermi_velocity_1e5_m_per_s": 9.42, "resistivity_times_mean_free_path_1e-16_ohm_m2": 8.26}, "ground_state": {"method": "r²SCAN", "program": "dft", "energy_above_hull_meV_per_atom": 0, "magnetic_order": "none"}, "run_times": {"this_property": ["r²SCAN single point with band energies, 3 runs (4 atoms, 9×9×9 k-mesh): from 6 s (bands at 56 k-points) to 11 s (bands at 320 k-points) on 4 vCPUs (AMD EPYC), summing to 23 s.", "BoltzTraP2, band interpolation and Boltzmann transport, 2 runs (4 atoms, 3 bands): 5 s (56 irreducible k-points) and 5 s (120 irreducible k-points) on 4 vCPUs (AMD EPYC).", "Together these used 2.2 vCPU-minutes."]}}